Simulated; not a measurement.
{"formula": "Ba4SbPCl2", "space_group": "P2/m", "property": "Mössbauer parameters", "of": {"nucleus": "121Sb"}, "method": {"name": "r²SCAN+rVV10", "program": "dft", "known_error": "In our tests its isomer shifts missed 16 measured ones by 0.5 mm/s on average, and its quadrupole couplings missed 83 measured ones of various elements, three of them Sb's, by 10% in the median."}, "notes": ["The parameters are for atoms at rest. Velocities are for the γ ray of 37.13 keV. The coupling is eQVzz, for the ground level's tabulated quadrupole moment Q of −543 mb (Stone, IAEA, INDC(NDS)-0833, 2021).", "The isomer shift is against InSb, from the density at the nucleus by a straight line that is fitted to the measured shifts of 16 sites. In our tests that line put InSb itself at +0.47 mm/s, and not at zero. How well it ranks similar crystals hasn't been tested.", "Spin–orbit coupling is left out, which can move the gradients at and beside Sb. In our tests it moved some heavy elements' by next to nothing, and Bi's in Bi₂Se₃ by over half.", "The remaining notes are on the crystal's structure and ground state.", "Without spin–orbit coupling, a narrow gap in r²SCAN+rVV10 of a compound of Sb, Te, Hg or Tl can be too wide as well as too narrow."], "values": {"sites": {"Sb": {"isomer_shift_mm_per_s": 1.16, "quadrupole_coupling_mm_per_s": -2.48, "Vzz_1e21_V_per_m2": 5.65, "asymmetry": 0.27, "Vzz_axis": "at 57° to its shortest bond (to Ba)"}}}, "structure": {"cell": {"a": 7.905, "b": 4.801, "c": 8.346, "beta": 110.68}, "sites": [["Ba", "2m", 0.2343, 0, 0.7341], ["Ba", "2n", 0.239, 0.5, 0.2604], ["Sb", "1a", 0, 0, 0], ["P", "1f", 0, 0.5, 0.5], ["Cl", "1e", 0.5, 0.5, 0], ["Cl", "1g", 0.5, 0, 0.5]], "relaxed_in": "r²SCAN+rVV10", "starting_structure": "a calculated one from the Alexandria database"}, "ground_state": {"method": "r²SCAN+rVV10", "program": "dft", "energy_above_hull_meV_per_atom": 55, "magnetic_order": "none"}, "notes_on_the_results": {"notes": ["By Löwdin's projections, Sb's valence shell holds 1.49 s and 4.01 p electrons, of which the p orbital along the axis of Vzz holds 1.35 electrons, and the two across it 1.33 each on average. These counts move charge from anions to cations, so they compare only between sites with like neighbours, and to about 0.03 electron. In our tests an imbalance of under 0.2 electron followed the gradient poorly. In a few test crystals an s electron was worth about −19 mm/s of shift, and a p electron +1."]}, "run_times": {"this_property": ["r²SCAN+rVV10 single point with electric field gradients (8 atoms, 140 k-points): 27 s on 4 vCPUs (Intel Xeon).", "r²SCAN+rVV10 single point (8 atoms, 140 k-points): 49 s on 4 vCPUs (Intel Xeon).", "Together these used 5.1 vCPU-minutes."]}}